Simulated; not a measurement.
{"formula": "La5Pd2Au5", "space_group": "C2/m", "property": "Bader charges", "method": {"name": "r²SCAN, with Bader's analysis of the density", "program": "our DFT code", "known_error": "In our tests on over 100 crystals, our DFT code's and VASP's mean charges of an element differed by 0.01 e in the median, and by about 0.3 e at most, in perchlorates, where our DFT code's match a calculation with all the electrons."}, "notes": ["Sites are numbered by element in the order of the structure's list, and are given only where an element's atoms differ by 0.05 e or more.", "A Bader charge is not an oxidation state: in a salt it's usually smaller, and in an alloy it also counts how the atoms share the space.", "Our own script averages the atoms' charges, and gives any maximum of the density on a bond between two like atoms of a non-metal or metalloid to those atoms.", "Electrons between the atoms, as in an electride, count as an atom's unless the density has a maximum there.", "The values leave out spin–orbit coupling."], "values": {"mean_charges_e": {"La": 1.56, "Pd": -0.85, "Au": -1.21}, "charges_of_unlike_sites_e": {"Au1": -1.13, "Au2": -1.07, "Au3": -1.4}, "mean_basin_volumes_Å3": {"La": 22.6, "Pd": 22.7, "Au": 29.9}}, "structure": {"cell": {"a": 16.981, "b": 4.143, "c": 11.931, "beta": 132.79}, "sites": [["La", "2a", 0, 0, 0], ["La", "4i", 0.0997, 0, 0.4044], ["La", "4i", 0.1959, 0, 0.8128], ["Pd", "4i", 0.372, 0, 0.7481], ["Au", "2d", 0, 0.5, 0.5], ["Au", "4i", 0.2646, 0, 0.3339], ["Au", "4i", 0.4197, 0, 0.1371]], "relaxed_in": "r²SCAN", "starting_structure": "a calculated one from the Alexandria database"}, "ground_state": {"method": "r²SCAN", "program": "our DFT code", "energy_above_hull_meV_per_atom": 21, "magnetic_order": "none"}, "run_times": {"this_property": ["Our DFT code, r²SCAN single point with Bader charges (12 atoms, 288 k-points): 28 s on 16 vCPUs (AMD EPYC)."]}}